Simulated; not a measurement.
{"material": "A monolayer of In₂Se₃, of α-In₂Se₃'s type, at −1% biaxial strain", "series": ["A monolayer of In₂Se₃: the biaxial strain changes"], "method": "Plane-wave PAW DFT in VASP, with static nuclei and a dipole correction, for a free-standing layer. It's relaxed in r²SCAN+rVV10 at 500 eV and 9×9 k-points, and everything is relaxed again in each of r²SCAN, PBEsol and LDA. In LDA, in which some of its forms have small gaps, the energies of its path and forms are instead from single points on those structures, with 18×18 k-points. The strain is from each method's own relaxed lattice (positive is tensile), and is held. No larger cell was tried, so an antipolar or other form could lie lower. HSE06 gives single points on the r²SCAN+rVV10 structures, at 350 eV and 6×6 k-points. Levels are generalised Kohn–Sham ones, on the mesh and the lines of symmetry, or for HSE06 on its mesh and at the main method's edges and valleys. Spin–orbit coupling is left out unless it's named, and starts with spin were tried in r²SCAN+rVV10. The layer's type of structure is assumed, and it may never have been made in that form. The polar form is tested by shaking it and relaxing it again without symmetry, in one cell. A reversal is the same in every cell, on the polar form's lattice. Its path is a climbing-image elastic band without symmetry, by way of the lowest of several forms that lie midway between the polarities. Any other of those that lies under that band's top gets a band too, and the lowest top, to within 1%, is the barrier. It's tested for a lower way beside it, by its curvatures or, if it's a midway form, by a shake. HSE06's barrier is the summit of a curve through its energies and slopes at every point of r²SCAN+rVV10's path, and not its own saddle's. Real layers switch by nuclei and moving walls, so the barrier gives no coercive field or Curie temperature. The FFT grids are set by hand, so that compared runs share them, and VASP warns wherever one is under its accurate size.", "definitions": "The cell is hexagonal, with 5 atoms. In the polar form the planes are stacked as AbBcA from the bottom, so that the lower metal is fourfold and the upper one sixfold, and reversal swaps those. The polar shift is the middle anion's height over the metals' mean. A metal counts as sixfold if its second distance to that anion is under 1.38 times its first, unless both metals' are over 1.3 times and they have slid over 0.3 of the lattice constant from the stacking AbCaB. The potential's step is the electrostatic potential in the vacuum above less that below, and so is positive where the dipole points up. An electron's vacuum level is that much higher below than above. The polarisation is the dipole per area, which is ε₀ times the step. The barrier is the top of the path over the polar form, with that form's lattice held.", "known_errors": ["Against measurements, r²SCAN+rVV10's mean absolute error, as a share of their mean, is 0.4% for lattice constants (16 values; 8% in changes between like cases, with 15 of 16 the right way; mark met); 21% for polar displacements in the types of NbOI₂ and CuInP₂S₆ (8 values, mostly too low; 33% in changes between like cases, with 5 of 5 the right way; mark missed); 5% for the metals' pairing in NbOI₂'s type (3 values, mostly too high; 16% in changes between like cases, with 3 of 3 the right way; mark met); and it's right on whether one cell is polar, antipolar or centred for 17 of 17 compounds (mark met). The marks are our own, and were set beforehand. Nearly all those measurements are of bulk crystals, and some at room temperature. They don't include the lattices of SnS, SnSe, GeS or GeSe, on which the methods differ far more.", "Polarisations and barriers weren't checked against measurements. In an early sample of these monolayers, r²SCAN+rVV10's barriers differ from the RPA's by 4.6% (4 cases, mostly above, and 8% at worst). A barrier depends steeply on the lattice. Repeats with other shakes and four times the search found no lower form, and moved the relaxed barriers by up to 0.2 meV a cell in SnS, GeSe and In₂Se₃, and 2.5 meV (0.9%) in CuInP₂S₆.", "In an early sample, Quantum ESPRESSO differs from VASP by 0.1% (2 cases, mostly below, and 0.8% at worst) in the polarisation, and 3.0% (2 cases, and 47% at worst) in the barrier. Each such percentage is the sum of the differences' sizes over the sum of the values'. A later case can differ by more than the sample's worst.", "Band edges and gaps weren't checked against measurements. These methods' gaps, HSE06's included, are usually under a free layer's quasiparticle gap."], "verdict": {"r²SCAN+rVV10": "The polar form is a local minimum.", "r²SCAN": "The polar form is a local minimum.", "PBEsol": "The polar form is a local minimum.", "LDA": "The polar form is a local minimum.", "methods_agree_on_whether_it_has_a_stable_polar_form": "yes", "lower_forms": "Another form, listed below or met on the path of reversal, lies under it by at least 14 meV a cell in r²SCAN+rVV10, 25 meV a cell in PBEsol and 44 meV a cell in LDA."}, "form_relaxed_from_a_polar_start": {"r²SCAN+rVV10": {"lattice_A": [3.991], "thickness_A": 6.8, "polar_shift_A": 0.405}, "r²SCAN": {"lattice_A": [4.012], "thickness_A": 6.79, "polar_shift_A": 0.406}, "PBEsol": {"lattice_A": [3.983], "thickness_A": 6.79, "polar_shift_A": 0.421}, "LDA": {"lattice_A": [3.944], "thickness_A": 6.75, "polar_shift_A": 0.419}, "r²SCAN+rVV10_bonds_A": ["In: 1 Se at 2.51, 3 Se at 2.63", "In: 3 Se at 2.66, 3 Se at 2.86"], "tension_along_x_and_y_N_per_m": {"r²SCAN+rVV10": [-1.09, -1.09], "r²SCAN": [-1.08, -1.08], "PBEsol": [-0.99, -0.99], "LDA": [-1.05, -1.05]}, "polarisation_pC_per_m": {"r²SCAN+rVV10": -12.2, "r²SCAN": -12.07, "PBEsol": -11.02, "LDA": -11.27, "HSE06": -12.52}, "potential's_step_V": {"r²SCAN+rVV10": -1.378, "r²SCAN": -1.363, "PBEsol": -1.245, "LDA": -1.273, "HSE06": -1.414}, "gap_eV": {"r²SCAN+rVV10": 1.23, "r²SCAN": 1.23, "PBEsol": 0.819, "PBEsol with spin–orbit coupling": 0.767, "LDA": 0.773, "HSE06": 1.59}, "valence_and_conduction_edges_against_the_vacuum_above_eV": {"r²SCAN+rVV10": [-6.644, -5.413], "r²SCAN": [-6.655, -5.424], "PBEsol": [-6.269, -5.45], "PBEsol with spin–orbit coupling": [-6.202, -5.435], "LDA": [-6.416, -5.643], "HSE06": [-6.894, -5.304]}, "their_places": {"r²SCAN+rVV10": ["0.26 of the way from Γ to M", "Γ"], "PBEsol with spin–orbit coupling": ["Γ", "Γ"], "HSE06": ["0.26 of the way from Γ to M", "Γ"]}}, "other_forms'_energies_on_that_lattice_meV_per_cell": {"with sixfold metals and the middle anion centred (AbCaB)": {"r²SCAN+rVV10": 49.43, "r²SCAN": 111.47, "PBEsol": 33.99, "LDA": 6.53, "HSE06": 156.62}, "with sixfold metals and the middle anion off-centre": {"r²SCAN+rVV10": -13.84, "r²SCAN": 30.24, "PBEsol": -25.0, "LDA": -43.85}, "polar, but stacked as AbBaC": {"r²SCAN+rVV10": 8.54, "r²SCAN": 7.67, "PBEsol": 10.93, "LDA": 12.87}}, "reversal_with_the_lattice_held": {"barrier_meV_per_cell": {"r²SCAN+rVV10": 28.04, "r²SCAN": 45.09, "PBEsol": 31.8, "LDA": 29.81, "HSE06": 51.6}, "deeper_well": "In r²SCAN+rVV10, PBEsol and LDA this path passes through a deeper well, out of which the climb is greater than the barrier.", "methods_agree_that_the_top_is_above_the_polar_form": "yes", "route": {"r²SCAN+rVV10": "By the form with sixfold metals and the middle anion off-centre, with a top on each side of that.", "r²SCAN": "By the form with sixfold metals and the middle anion off-centre, with a top on each side of that.", "PBEsol": "By the form with sixfold metals and the middle anion off-centre, with a top on each side of that.", "LDA": "By the form with sixfold metals and the middle anion off-centre, with a top on each side of that. Another band has its top at 29.9 meV."}, "r²SCAN+rVV10_path": {"note": "The second half is the first one's image.", "distance_over_all_atoms_A": [0.0, 0.27, 0.55, 0.76, 1.01, 1.25, 1.58, 1.9, 2.21, 2.53], "energy_meV_per_cell": [0.0, 3.3, 11.3, 18.1, 25.0, 28.0, 23.1, 8.3, -8.2, -13.8], "HSE06_energy_meV_per_cell": [0.0, 4.1, 14.5, 24.4, 36.2, 46.1, 51.6, 49.3, 45.9, 50.8], "polar_shift_A": [0.4, 0.4, 0.38, 0.36, 0.32, 0.28, 0.21, 0.14, 0.07, 0.0], "potential's_step_V": [-1.38, -1.37, -1.33, -1.28, -1.18, -1.07, -0.85, -0.61, -0.35, 0.0], "bonds_at_the_top_A": ["In: 1 Se at 2.53, 1 Se at 2.60, 2 Se at 2.65", "In: 1 Se at 2.63, 1 Se at 2.67, 1 Se at 2.68, 2 Se at 2.82, 1 Se at 3.09"], "largest_force_left_at_the_top_eV_per_A": 0.015}}, "r²SCAN+rVV10_structure_relaxed_from_a_polar_start": {"cell_A": [[3.4561, -1.9954, 0.0], [3.4561, 1.9954, 0.0], [0.0, 0.0, 21.0]], "fractional_positions": {"Se": "0.0000 0.0000 0.3381; 0.3333 0.3333 0.5177; 0.0000 0.0000 0.6619", "In": "0.3333 0.3333 0.3983; 0.6667 0.6667 0.5986"}}, "run_times": ["r²SCAN+rVV10 relaxation in VASP, 5 runs (5 atoms): 88 to 220 s each on 8 vCPUs (AMD EPYC).", "r²SCAN+rVV10 single point and bands in VASP (5 atoms): 141 s on 16 vCPUs (AMD EPYC).", "r²SCAN+rVV10 relaxation in VASP, 6 runs (5 atoms): 409 to 879 s each on 16 vCPUs (AMD EPYC).", "r²SCAN+rVV10 elastic band in VASP (5 atoms): 2,063 s on 32 vCPUs (AMD EPYC).", "r²SCAN relaxation in VASP, 4 runs (5 atoms): 62 to 191 s each on 8 vCPUs (AMD EPYC, Intel Xeon).", "r²SCAN single point and bands in VASP (5 atoms): 117 s on 16 vCPUs (AMD EPYC).", "r²SCAN relaxation in VASP, 6 runs (5 atoms): 457 to 885 s each on 16 vCPUs (AMD EPYC, Intel Xeon).", "r²SCAN elastic band in VASP (5 atoms): 1,421 s on 32 vCPUs (Intel Xeon).", "PBEsol relaxation in VASP, 10 runs (5 atoms): 48 to 550 s each on 8 vCPUs (AMD EPYC, Intel Xeon).", "PBEsol single point and bands in VASP (5 atoms): 93 s on 8 vCPUs (Intel Xeon).", "PBEsol single point and bands with spin–orbit coupling in VASP (5 atoms): 271 s on 16 vCPUs (AMD EPYC).", "PBEsol elastic band in VASP (5 atoms): 768 s on 32 vCPUs (AMD EPYC).", "LDA relaxation in VASP, 12 runs (5 atoms): 11 to 485 s each on 8 vCPUs (AMD EPYC).", "LDA single point and bands in VASP (5 atoms): 92 s on 8 vCPUs (Intel Xeon).", "LDA elastic band in VASP, 2 runs (5 atoms): 687 to 1,073 s each on 32 vCPUs (AMD EPYC, Intel Xeon).", "LDA single points in VASP, 3 runs (5 atoms): 31 to 34 s each on 8 vCPUs (Intel Xeon).", "LDA single points in VASP, 13 runs (5 atoms): 47 to 439 s each on 16 vCPUs (AMD EPYC, Intel Xeon).", "HSE06 single point in VASP, 12 runs (5 atoms): 145 to 568 s each on 32 vCPUs (AMD EPYC, Intel Xeon).", "r²SCAN+rVV10 single points with spin in VASP (5 atoms): 556 s on 16 vCPUs (AMD EPYC).", "r²SCAN+rVV10 single points with spin in VASP (5 atoms): 302 s on 8 vCPUs (AMD EPYC)."]}